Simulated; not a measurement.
{"formula": "Y4C5", "space_group": "Pbam", "property": "orbital make-up of the electronic states", "method": {"name": "r²SCAN, with Löwdin's projections of the states", "program": "our DFT code", "known_error": "In our tests on 61 crystals, our DFT code and VASP agreed within 0.05 eV on a centre and 1 point on a share nine times in ten, but another choice of orbitals often changes a share by 10 to 60% of itself, and typically moves a centre by 0.1 eV, or by 0.3 for an early metal's d and 0.7 for a metal's p."}, "notes": ["Our DFT code projects the states on free atoms' orbitals, made orthogonal by Löwdin's method, and our own script averages over energy, so counts and shares are approximate.", "A shell's centre is the mean energy of the middle 80% of its filled states, over all its element's atoms, and its marks are the means around their 10% and 90% points. Its count includes its share of the bonds, so a formally empty shell has one too.", "Energies are from the Fermi level, and states are counted down to −17 eV. A shell may have gaps between its marks, so its centre is a mean and needn't be a level. Weight in a distant band can pull a mark far out, and the centre too.", "Densities of states are of both spins, and are converged to about 5%, except beside narrow peaks and in dips. Those at the Fermi level are averaged over about 0.1 eV, so beside a steep edge they take in its tail.", "The rest of the states lies in shells that aren't named, such as most elements' outer s, or in no orbital, as between the atoms. Most metals' empty p shells aren't projected on, so their neighbours' counts and shares take in part of that weight.", "The d shell of Y is wide enough to take in part of the neighbours' states, so its weight in the filled states and at the Fermi level can be too high."], "structure": {"cell": {"a": 6.592, "b": 11.964, "c": 3.673}, "sites": [["Y", "4g", 0.1067, 0.1957, 0], ["Y", "4h", 0.2434, 0.9574, 0.5], ["C", "2a", 0, 0, 0], ["C", "4h", 0.0991, 0.656, 0.5], ["C", "4h", 0.1388, 0.7645, 0.5]], "relaxed_in": "r²SCAN", "starting_structure": "a calculated one from the Materials Project"}, "values": {"filled_shells": {"Y 4d": {"electrons_per_atom": 1.9, "centre_eV": -2.86, "lower_mark_eV": -8.8, "upper_mark_eV": -0.3}, "C 2p": {"electrons_per_atom": 3.2, "centre_eV": -4.0, "lower_mark_eV": -8.5, "upper_mark_eV": -1.3}}, "states_at_the_fermi_level_per_eV_per_atom": 0.35, "mean_states_per_eV_per_atom_in_ranges_from_the_fermi_level": {"−1.5 to 0 eV": 0.32, "−0.3 to 0 eV": 0.4, "0 to 0.3 eV": 0.31, "0 to 1.5 eV": 0.32}, "shares_at_the_fermi_level_percent": {"Y 4d": 59, "C 2p": 35, "the rest": 6}, "states_at_the_fermi_level_per_eV_per_atom_of_its_element": {"Y 4d": 0.46, "C 2p": 0.22}}, "ground_state": {"method": "r²SCAN", "program": "our DFT code", "energy_above_hull_meV_per_atom": 0, "magnetic_order": "none"}, "notes_on_the_results": {"notes": ["Within 1.5 eV of the Fermi level the density of states, per eV and atom and averaged over about 0.1 eV, is highest (0.49) at −0.40 eV. It stays above half of that from −0.88 to +0.28 eV. Within 1.5 eV of the Fermi level it is lowest (0.15) at −1.30 eV."]}, "run_times": {"this_property": ["Our DFT code, r²SCAN single point with density of states (18 atoms, 180 k-points, 1,080-point k-mesh for the density of states): 63 s on 16 vCPUs (Intel Xeon)."]}}